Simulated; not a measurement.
{"formula": "CaSc2TiO6", "space_group": "R3", "property": "Seebeck coefficient against doping and temperature", "of": {"carriers": "electrons"}, "method": {"name": "Boltzmann equation at a constant relaxation time, on r²SCAN's bands with spin–orbit coupling", "program": "The DFT code and BoltzTraP2 26.3.1", "known_error": "In our only tests with gaps over 1 eV in r²SCAN, on three oxides and TiCoSb, whose gaps reach 2.2 eV, it fell short of all 14 measured coefficients, typically by a third."}, "notes": ["BoltzTraP2 interpolated the bands from 125 k-points that symmetry leaves distinct, and misses further points near the edges by about 3 meV.", "Each mass is that of one parabolic band with as many electrons and the same conductivity or Seebeck coefficient.", "The values without an axis are for grains of all orientations side by side.", "While one sign of carrier conducts, the coefficient depends on how the relaxation time changes with energy, and not on its length. The second set of values has scattering in proportion to the density of states, which in doped crystals missed measurements by more, nearly always falling short, and sometimes had the wrong sign.", "Doping only moves the Fermi level in the static crystal's bands, which is crude at 10²¹ per cm³. Phonon drag and polarons are left out, and whether the crystal can be so doped or so heated isn't calculated.", "The remaining notes are on the crystal's structure and ground state.", "In a wide-gap oxide of Ti, V, Nb, Ta, Mo or W, the gap in r²SCAN is typically 0 to 15% below the measured edge of absorption, by our tests."], "caution": "Some of these results are doubtful; see the notes after them.", "values": {"net_doping_per_cm3": [1e+18, 1e+19, 1e+20, 1e+21], "seebeck_coefficient_microvolt_per_K": {"300 K": [-844, -646, -448, -250], "600 K": [-891, -693, -494, -295], "900 K": [-909, -710, -512, -312]}, "seebeck_coefficient_with_scattering_by_density_of_states_microvolt_per_K": {"300 K": [-814, -616, -418, -231], "600 K": [-890, -692, -494, -296], "900 K": [-911, -713, -514, -315]}, "seebeck_coefficient_by_axis_microvolt_per_K": {"a": {"300 K": [-837, -638, -440, -242], "600 K": [-881, -683, -484, -285], "900 K": [-900, -701, -503, -303]}, "c": {"300 K": [-866, -668, -470, -273], "600 K": [-913, -715, -516, -317], "900 K": [-926, -728, -529, -330]}}, "conductivity_over_relaxation_time_1e18_per_ohm_m_s": {"300 K": [0.0026, 0.026, 0.26, 2.5], "600 K": [0.0018, 0.018, 0.18, 1.8], "900 K": [0.0015, 0.015, 0.15, 1.4]}, "conductivity_over_relaxation_time_by_axis_1e18_per_ohm_m_s": {"a": {"300 K": [0.0029, 0.028, 0.28, 2.7], "600 K": [0.0019, 0.019, 0.19, 1.8], "900 K": [0.0014, 0.014, 0.14, 1.4]}, "c": {"300 K": [0.002, 0.02, 0.2, 2.0], "600 K": [0.0017, 0.017, 0.17, 1.7], "900 K": [0.0015, 0.015, 0.15, 1.5]}}, "fermi_level_above_the_conduction_band_bottom_eV": {"300 K": [-0.2, -0.14, -0.08, -0.02], "600 K": [-0.45, -0.33, -0.21, -0.09], "900 K": [-0.71, -0.53, -0.35, -0.17]}, "conductivity_mass_in_electron_masses": {"300 K": [11, 11, 11, 11], "600 K": [15, 15, 15, 16], "900 K": [19, 19, 19, 20]}, "seebeck_mass_in_electron_masses": {"300 K": [15, 15, 15, 15], "600 K": [11, 11, 11, 11], "900 K": [8.3, 8.3, 8.3, 8.1]}, "highest_power_factor_over_relaxation_time_1e10_W_per_m_K2_s": {"300 K": 15, "600 K": 16, "900 K": 14}, "doping_at_that_power_factor_per_cm3": {"300 K": 1e+21, "600 K": 1e+21, "900 K": 1e+21}, "seebeck_coefficient_at_that_power_factor_microvolt_per_K": {"300 K": -250, "600 K": -295, "900 K": -312}, "gap_of_these_bands_eV": 3.91}, "structure": {"cell": {"a": 5.356, "c": 14.302}, "sites": [["Ca", "3a", 0, 0, 0], ["Sc", "3a", 0, 0, 0.2195], ["Sc", "3a", 0, 0, 0.7236], ["Ti", "3a", 0, 0, 0.5177], ["O", "9b", 0.0182, 0.3345, 0.1246], ["O", "9b", 0.0786, 0.7088, 0.2828]], "relaxed_in": "r²SCAN", "starting_structure": "a calculated one from the Alexandria database"}, "ground_state": {"method": "r²SCAN", "program": "dft", "energy_above_hull_meV_per_atom": 74, "magnetic_order": "none"}, "notes_on_the_results": {"notes": ["The electrons are so heavy that they may hop rather than move in bands, which the calculation assumes.", "The bands have a gap of 3.91 eV, against a gap of 3.92 eV without spin–orbit coupling.", "Within 0.3 eV of their bottom, the conduction bands have minima at a point near k = (0.2, 0.42, 0.07) (6 valleys, in one spin–orbit branch), at a point near k = (0.21, 0.42, 0.12) (2 valleys, in one spin–orbit branch, 0.01 eV higher), at the zone-boundary point k = (0.5, 0, 0.5) (3 valleys, 0.08 eV higher), at a point near k = (0.45, −0.29, 0.31) (6 valleys, 0.24 eV higher) and further off at other points. Here k is in the reciprocal axes of the conventional cell. Valleys with a barrier of under 15 meV between them count as one. Where the coupling parts the spins, a valley that is named for a point may lie beside it.", "The highest power factor is sought among the dopings of 10¹⁷ to 10²¹ per cm³ that give the coefficient the carriers' own sign, and leave the Fermi level within 0.5 eV of the gap. At 300, 600 and 900 K it is still rising at one of those limits."]}, "run_times": {"this_property": ["r²SCAN+SOC single point with band energies, 2 runs (10 atoms, 98 k-points): 10 s (bands at 60 k-points) and 56 s (bands at 105 k-points) on 16 vCPUs (Intel Xeon).", "BoltzTraP2, band interpolation and Boltzmann transport (10 atoms, 20 bands, 125 irreducible k-points): 11 s on 4 vCPUs (AMD EPYC).", "BoltzTraP2, band interpolation and search for valleys (10 atoms, 20 bands, 125 irreducible k-points): 4 s on 4 vCPUs (AMD EPYC).", "Together these used 19 vCPU-minutes."]}}